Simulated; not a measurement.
{"formula": "N2S3Cl2", "space_group": "P2_1", "property": "band gap", "method": {"name": "HSE06, without phonons or spin–orbit coupling, but for the values that name the coupling", "program": "dft", "known_error": ""}, "notes": ["HSE06's band edges were sought on its k-mesh, at points where the ground state's bands lie at or near their edges, and where its own levels pointed to a narrower gap. So a place that symmetry doesn't fix is usually taken from those bands, and is only rough.", "Coordinates of k are in the reciprocal axes of the conventional cell."], "structure": {"cell": {"a": 5.421, "b": 8.609, "c": 6.47, "beta": 103.62}, "sites": [["N", "2a", 0.2399, 0, 0.4788], ["N", "2a", 0.256, 0.2921, 0.4563], ["S", "2a", 0.1155, 0.2619, 0.2108], ["S", "2a", 0.1492, 0.0129, 0.2306], ["S", "2a", 0.3187, 0.1571, 0.6187], ["Cl", "2a", 0.1048, 0.6345, 0.2137], ["Cl", "2a", 0.492, 0.9763, 0.0951]], "relaxed_in": "r²SCAN+rVV10", "starting_structure": "a calculated one from the Materials Project"}, "values": {"band_gap_eV": 2.31, "gap_type": "indirect", "valence_top_at": "Γ", "conduction_bottom_at": "near k = (0.51, 0, −0.24)", "least_direct_gap_eV": 2.62, "least_direct_gap_at": "near k = (0.4, 0.02, −0.21)", "band_gap_with_spin_orbit_eV": 2.31}, "ground_state": {"method": "r²SCAN+rVV10", "program": "dft", "energy_above_hull_meV_per_atom": 297, "band_gap_eV": 1.7, "magnetic_order": "none"}, "notes_on_the_results": {"notes": ["Spin–orbit coupling doesn't change the gap in r²SCAN on this structure, and so is taken not to change HSE06's."]}, "run_times": {"this_property": ["HSE06 single point with band energies (14 atoms, 45 k-points, bands at 9 k-points): 25 s on 16 vCPUs (AMD EPYC).", "r²SCAN single point, 2 runs (14 atoms): 17 s (36 k-points) and 41 s (120 k-points) on 4 vCPUs (Intel Xeon).", "r²SCAN single point with band energies (14 atoms, 36 k-points, bands at 98 k-points): 19 s on 16 vCPUs (Intel Xeon).", "r²SCAN single point with band energies, 3 runs (14 atoms, 36 k-points): from 15 s (bands at 15 k-points) to 32 s (bands at 36 k-points) on 4 vCPUs (Intel Xeon), summing to 76 s.", "r²SCAN+SOC single point with band energies (14 atoms, 36 k-points, with a search for the band edges over many further k-points): 31 s on 16 vCPUs (AMD EPYC).", "Together these used 29 vCPU-minutes.", "Of these, the runs added for a study of the band edges with spin–orbit coupling (methods run: r²SCAN, r²SCAN+SOC) used 22 vCPU-minutes.", "A calculation may also rest on runs that weren't added for it."]}}